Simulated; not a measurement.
{"formula": "HfNi8", "space_group": "I4/mmm", "property": "relaxed structure and formation energy", "method": {"name": "r²SCAN", "program": "dft", "known_error": "On magnetic metals in our tests, it missed measured formation enthalpies by 0.08 eV per atom and volumes by 2% on average. Its competing phases and elements may have used any of our builds. Put on one zero, their energies agreed within 0.13 meV per atom in nine of ten, but about one magnetic run in fifty ended in another state."}, "notes": ["A learned potential took the relaxation's first steps, and DFT finished it. No distortion of lower symmetry was looked for, except any that an order of spins or orbitals brings, so the crystal may be unstable against one.", "The values with spin–orbit coupling rest on a further run, with no atom moved and the spins started along c. All the others leave it out.", "The hull is built from a list of measured and predicted phases of these elements, in the same method. Most of those were relaxed by a learned potential and then loosely by DFT, which in a few left the potential's cell as it was.", "In our tests the cohesive energies of 22 transition metals missed by 0.4 eV per atom on average, and a compound carries its elements' errors in proportion.", "The states at the Fermi level are averaged over about 0.1 eV.", "A label such as Ni1 counts that element's sites, in the structure's order.", "The formation energy is relative to hcp Hf and ferromagnetic fcc Ni.", "Our list of phases has no other structure of this formula, so none was compared.", "r²SCAN can give a metal moments that are too large, or that the real one lacks, and can choose the wrong order."], "structure": {"cell": {"a": 7.596, "c": 3.578}, "sites": [["Hf", "2a", 0, 0, 0], ["Ni", "8h", 0.3264, 0.3264, 0], ["Ni", "8i", 0.3398, 0, 0]], "relaxed_in": "r²SCAN", "before_relaxation": {"source": "a calculated one from the Alexandria database", "space_group": "I4/mmm", "cell": {"a": 7.669, "c": 3.612}, "sites": [["Hf", "2a", 0, 0, 0], ["Ni", "8h", 0.3266, 0.3266, 0], ["Ni", "8i", 0.3392, 0, 0]]}}, "values": {"formation_energy_eV_per_atom": -0.154, "energy_above_hull_meV_per_atom": 69, "cohesive_energy_eV_per_atom": 5.0, "band_gap_eV": 0.0, "states_at_fermi_level_per_eV_per_atom": 0.93, "unenhanced_sommerfeld_coefficient_mJ_per_K2_per_mol_of_atoms": 2.19, "density_g_per_cm3": 10.42, "volume_Å3_per_atom": 11.47, "magnetic_order": "ferromagnetic", "kind_of_order_is_decided_in_this_method": true, "net_moment_μB_per_formula_unit": 3.44, "formation_energy_with_spin_orbit_eV_per_atom": -0.157, "band_gap_with_spin_orbit_eV": 0.0, "states_at_fermi_level_with_spin_orbit_per_eV_per_atom": 0.92, "dimensions_of_bonding": 3, "is_polar": false, "nearest_neighbours_Å": {"Ni–Ni": 2.43, "Hf–Ni": 2.58}, "neighbours": {"Hf": "12 Ni at 2.58 Å [cuboctahedron]", "Ni1": "10 Ni at 2.43 to 2.64 Å and 2 Hf at 2.58 Å [cuboctahedron]", "Ni2": "11 Ni (1 at 2.43, 6 at 2.48 and 4 at 2.56 Å) and 1 Hf at 2.58 Å [cuboctahedron]"}, "shortest_distances_of_other_pairs_Å": {"Hf–Hf": 3.58}, "lowest_mixture_of_other_formulas": [{"formula": "Ni", "share_of_atoms": 0.556}, {"formula": "HfNi3", "space_group": "P6_3/mmc", "share_of_atoms": 0.444, "formation_energy_eV_per_atom": -0.501}], "energy_above_that_mixture_meV_per_atom": 69}, "notes_on_the_results": {"notes": ["The relaxed crystal is itself among the listed phases, one from Alexandria."]}, "run_times": {"relaxation_and_ground_state": ["The learned potential PET-OMat, first guess at the structure, which DFT may not use (9 atoms): 15 s on 4 vCPUs (Intel Xeon).", "r²SCAN single point, 9 runs: from 10 s (9 atoms, 81 k-points, spin-polarised) to 75 s (9 atoms, 320 k-points, spin-polarised, light settings) on 4 vCPUs (Intel Xeon), summing to 4.8 min.", "r²SCAN single point, 3 runs (spin-polarised): from 13 s (36 atoms, 96 k-points, light settings) to 55 s (18 atoms, 648 k-points) on 16 vCPUs, summing to 84 s.", "r²SCAN relaxation (9 atoms, 375 k-points, spin-polarised, 5 steps): 14 s on 16 vCPUs (Intel Xeon).", "r²SCAN single point, 3 runs (9 atoms, 320 k-points, spin-polarised, light settings): 1.9 to 7.4 min each on 4 vCPUs (Intel Xeon), summing to 14 min.", "r²SCAN single point (18 atoms, 160 k-points, spin-polarised, light settings): 31 s on 16 vCPUs (Intel Xeon).", "r²SCAN relaxation (18 atoms, 192 k-points, spin-polarised, 5 steps): 5.2 min on 16 vCPUs (Intel Xeon).", "r²SCAN single point with band energies (9 atoms, 1,296 k-points, bands at 229 k-points, spin-polarised): 20 s on 16 vCPUs (Intel Xeon).", "r²SCAN single point with density of states (9 atoms, 192 k-points, 1,536-point k-mesh for the density of states, spin-polarised): 9 s on 16 vCPUs (Intel Xeon).", "r²SCAN+SOC single point with density of states (9 atoms, 192 k-points, 1,536-point k-mesh for the density of states): 26 s on 16 vCPUs (Intel Xeon).", "Together these used 3.5 vCPU-hours."]}}